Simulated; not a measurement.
{"series": "H that leaves one passivated site, to end in a back bond (at H114, a dangling bond on Ga, backed by two As and one O) in a stack of Al₂O₃ on cation-terminated In₀.₅Ga₀.₅As(001), by the charge", "what_changes": "the charge", "about": "These values are gathered from the members' own records, and the series may have further members that aren't given here. A pair of members is compared in the methods that have both. The methods disagree on it if two put it in opposite orders, each by more than any stated margin, and it's otherwise too close to tell if one is within that margin. Signs are counted likewise. A percentage is null where the mean size is within the margin. Agreement between methods doesn't show that they're right.", "quantities": [{"quantity": "the barrier from the start, in eV", "methods_and_checks": [{"for": ["−1"], "about": "Plane-wave PAW DFT, with waves that fade out about a cutoff of 510 eV and end at 561, the one k-point (¼, ¼, ¼) and 0.01 eV of Gaussian smearing. A learned potential proposed each route, and r²SCAN and HSE06 each relaxed its ends and its elastic band, unless a member's note says otherwise. The other hybrids are single points on HSE06's path, and the other functionals on r²SCAN's. Each member has its own lowest route, so the partner atoms can differ, as well as what the series changes. A route has a start and an end. Each is this route's own local minimum, with the reactants or the products side by side, and their lowest form can lie well under it. Against 10 measured activation energies of H₂'s reaction with dangling bonds and of the H's loss, with zero-point terms, HSE06 was 0.35 eV off on average (16% of their size). That missed our marks, but beat predicting no change between like cases. The others' mean misses were: HISS 0.36 eV (17%), r²SCAN 0.39 eV (18%). At the Si and Ge of a channel, its barriers counted from H₂ in the gas were on average 0.33 eV too low (21%), and its energies to free an H atom 0.48 eV too high (18%). Some of the measured barriers count from H₂ dissolved in the oxide, which could move that first error by 0.1 eV (6%) either way. Those are all in Si, SiGe, SiC or SiO₂, and no other material's, passivant's or step's energy was checked. For Al₂O₃ on cation-terminated In₀.₅Ga₀.₅As(001), the HSE06 barrier for holes from In₀.₅Ga₀.₅As into amorphous Al₂O₃, as a mean over its interfaces, is 0.50 eV (19%) under one laboratory's measurement. For Al₂O₃ on cation-terminated In₀.₅Ga₀.₅As(001), the HSE06 barrier for electrons from the valence edge of In₀.₅Ga₀.₅As into amorphous Al₂O₃, as a mean over its interfaces, is 0.08 eV (2%) under the median of 2 laboratories' measurements. On Al₂O₃ on cation-terminated In₀.₅Ga₀.₅As(001): The disorder of so small a cell leaves a built-in field of about 0.5 V/nm in the film, in HSE06, which shifts its levels with depth."}, {"for": ["no added charge"], "about": "Plane-wave PAW DFT, with waves that fade out about a cutoff of 510 eV and end at 561, the one k-point (¼, ¼, ¼) and 0.01 eV of Gaussian smearing. A learned potential proposed each route, and r²SCAN and HSE06 each relaxed its ends and its elastic band, unless a member's note says otherwise. The other hybrids are single points on HSE06's path, and the other functionals on r²SCAN's. Each member has its own lowest route, so the partner atoms can differ, as well as what the series changes. A route has a start and an end. Each is this route's own local minimum, with the reactants or the products side by side, and their lowest form can lie well under it. Against 10 measured activation energies of H₂'s reaction with dangling bonds and of the H's loss, with zero-point terms, HSE06 was 0.35 eV off on average (16% of their size). That missed our marks, but beat predicting no change between like cases. The others' mean misses were: HISS 0.36 eV (17%), r²SCAN 0.39 eV (18%). At the Si and Ge of a channel, its barriers counted from H₂ in the gas were on average 0.33 eV too low (21%), and its energies to free an H atom 0.48 eV too high (18%). Some of the measured barriers count from H₂ dissolved in the oxide, which could move that first error by 0.1 eV (6%) either way. Those are all in Si, SiGe, SiC or SiO₂, and no other material's, passivant's or step's energy was checked. On Al₂O₃ on cation-terminated In₀.₅Ga₀.₅As(001): The disorder of so small a cell leaves a built-in field of about 0.5 V/nm in the film, in HSE06, which shifts its levels with depth."}], "members": [{"member": "−1", "note": "It breaks As93–Ga102 and Ga102–H263. It forms As93–H263. In HSE06 and r²SCAN H263 ends on As93 alone, and not midway in a bond. In r²SCAN throughout the step a carrier stays in the stack's own bands, or on atoms further from the site, so the reacting atoms have another charge than the cell's, and the energies have no correction.", "r²SCAN": 1.34}, {"member": "no added charge", "note": "It breaks As93–Ga102 and Ga102–H263. It forms As93–H263. In HSE06 and r²SCAN H263 ends on As93 alone, and not midway in a bond.", "HSE06": 1.4, "HISS": 1.52, "r²SCAN": 1.33, "RPBE": 1.29}]}, {"quantity": "the reverse barrier, in eV", "methods_and_checks": [{"for": ["−1"], "about": "Plane-wave PAW DFT, with waves that fade out about a cutoff of 510 eV and end at 561, the one k-point (¼, ¼, ¼) and 0.01 eV of Gaussian smearing. A learned potential proposed each route, and r²SCAN and HSE06 each relaxed its ends and its elastic band, unless a member's note says otherwise. The other hybrids are single points on HSE06's path, and the other functionals on r²SCAN's. Each member has its own lowest route, so the partner atoms can differ, as well as what the series changes. A route has a start and an end. Each is this route's own local minimum, with the reactants or the products side by side, and their lowest form can lie well under it. Against 10 measured activation energies of H₂'s reaction with dangling bonds and of the H's loss, with zero-point terms, HSE06 was 0.35 eV off on average (16% of their size). That missed our marks, but beat predicting no change between like cases. The others' mean misses were: HISS 0.36 eV (17%), r²SCAN 0.39 eV (18%). At the Si and Ge of a channel, its barriers counted from H₂ in the gas were on average 0.33 eV too low (21%), and its energies to free an H atom 0.48 eV too high (18%). Some of the measured barriers count from H₂ dissolved in the oxide, which could move that first error by 0.1 eV (6%) either way. Those are all in Si, SiGe, SiC or SiO₂, and no other material's, passivant's or step's energy was checked. For Al₂O₃ on cation-terminated In₀.₅Ga₀.₅As(001), the HSE06 barrier for holes from In₀.₅Ga₀.₅As into amorphous Al₂O₃, as a mean over its interfaces, is 0.50 eV (19%) under one laboratory's measurement. For Al₂O₃ on cation-terminated In₀.₅Ga₀.₅As(001), the HSE06 barrier for electrons from the valence edge of In₀.₅Ga₀.₅As into amorphous Al₂O₃, as a mean over its interfaces, is 0.08 eV (2%) under the median of 2 laboratories' measurements. On Al₂O₃ on cation-terminated In₀.₅Ga₀.₅As(001): The disorder of so small a cell leaves a built-in field of about 0.5 V/nm in the film, in HSE06, which shifts its levels with depth."}, {"for": ["no added charge"], "about": "Plane-wave PAW DFT, with waves that fade out about a cutoff of 510 eV and end at 561, the one k-point (¼, ¼, ¼) and 0.01 eV of Gaussian smearing. A learned potential proposed each route, and r²SCAN and HSE06 each relaxed its ends and its elastic band, unless a member's note says otherwise. The other hybrids are single points on HSE06's path, and the other functionals on r²SCAN's. Each member has its own lowest route, so the partner atoms can differ, as well as what the series changes. A route has a start and an end. Each is this route's own local minimum, with the reactants or the products side by side, and their lowest form can lie well under it. Against 10 measured activation energies of H₂'s reaction with dangling bonds and of the H's loss, with zero-point terms, HSE06 was 0.35 eV off on average (16% of their size). That missed our marks, but beat predicting no change between like cases. The others' mean misses were: HISS 0.36 eV (17%), r²SCAN 0.39 eV (18%). At the Si and Ge of a channel, its barriers counted from H₂ in the gas were on average 0.33 eV too low (21%), and its energies to free an H atom 0.48 eV too high (18%). Some of the measured barriers count from H₂ dissolved in the oxide, which could move that first error by 0.1 eV (6%) either way. Those are all in Si, SiGe, SiC or SiO₂, and no other material's, passivant's or step's energy was checked. On Al₂O₃ on cation-terminated In₀.₅Ga₀.₅As(001): The disorder of so small a cell leaves a built-in field of about 0.5 V/nm in the film, in HSE06, which shifts its levels with depth."}], "members": [{"member": "−1", "note": "It breaks As93–Ga102 and Ga102–H263. It forms As93–H263. In HSE06 and r²SCAN H263 ends on As93 alone, and not midway in a bond. In r²SCAN throughout the step a carrier stays in the stack's own bands, or on atoms further from the site, so the reacting atoms have another charge than the cell's, and the energies have no correction.", "r²SCAN": 0.05}, {"member": "no added charge", "note": "It breaks As93–Ga102 and Ga102–H263. It forms As93–H263. In HSE06 and r²SCAN H263 ends on As93 alone, and not midway in a bond.", "HSE06": 0.1, "HISS": 0.14, "r²SCAN": 0.05, "RPBE": 0.05}]}, {"quantity": "the reaction energy, in eV", "methods_and_checks": [{"for": ["−1"], "about": "Plane-wave PAW DFT, with waves that fade out about a cutoff of 510 eV and end at 561, the one k-point (¼, ¼, ¼) and 0.01 eV of Gaussian smearing. A learned potential proposed each route, and r²SCAN and HSE06 each relaxed its ends and its elastic band, unless a member's note says otherwise. The other hybrids are single points on HSE06's path, and the other functionals on r²SCAN's. Each member has its own lowest route, so the partner atoms can differ, as well as what the series changes. A route has a start and an end. Each is this route's own local minimum, with the reactants or the products side by side, and their lowest form can lie well under it. Against 10 measured activation energies of H₂'s reaction with dangling bonds and of the H's loss, with zero-point terms, HSE06 was 0.35 eV off on average (16% of their size). That missed our marks, but beat predicting no change between like cases. The others' mean misses were: HISS 0.36 eV (17%), r²SCAN 0.39 eV (18%). At the Si and Ge of a channel, its barriers counted from H₂ in the gas were on average 0.33 eV too low (21%), and its energies to free an H atom 0.48 eV too high (18%). Some of the measured barriers count from H₂ dissolved in the oxide, which could move that first error by 0.1 eV (6%) either way. Those are all in Si, SiGe, SiC or SiO₂, and no other material's, passivant's or step's energy was checked. For Al₂O₃ on cation-terminated In₀.₅Ga₀.₅As(001), the HSE06 barrier for holes from In₀.₅Ga₀.₅As into amorphous Al₂O₃, as a mean over its interfaces, is 0.50 eV (19%) under one laboratory's measurement. For Al₂O₃ on cation-terminated In₀.₅Ga₀.₅As(001), the HSE06 barrier for electrons from the valence edge of In₀.₅Ga₀.₅As into amorphous Al₂O₃, as a mean over its interfaces, is 0.08 eV (2%) under the median of 2 laboratories' measurements. On Al₂O₃ on cation-terminated In₀.₅Ga₀.₅As(001): The disorder of so small a cell leaves a built-in field of about 0.5 V/nm in the film, in HSE06, which shifts its levels with depth."}, {"for": ["no added charge"], "about": "Plane-wave PAW DFT, with waves that fade out about a cutoff of 510 eV and end at 561, the one k-point (¼, ¼, ¼) and 0.01 eV of Gaussian smearing. A learned potential proposed each route, and r²SCAN and HSE06 each relaxed its ends and its elastic band, unless a member's note says otherwise. The other hybrids are single points on HSE06's path, and the other functionals on r²SCAN's. Each member has its own lowest route, so the partner atoms can differ, as well as what the series changes. A route has a start and an end. Each is this route's own local minimum, with the reactants or the products side by side, and their lowest form can lie well under it. Against 10 measured activation energies of H₂'s reaction with dangling bonds and of the H's loss, with zero-point terms, HSE06 was 0.35 eV off on average (16% of their size). That missed our marks, but beat predicting no change between like cases. The others' mean misses were: HISS 0.36 eV (17%), r²SCAN 0.39 eV (18%). At the Si and Ge of a channel, its barriers counted from H₂ in the gas were on average 0.33 eV too low (21%), and its energies to free an H atom 0.48 eV too high (18%). Some of the measured barriers count from H₂ dissolved in the oxide, which could move that first error by 0.1 eV (6%) either way. Those are all in Si, SiGe, SiC or SiO₂, and no other material's, passivant's or step's energy was checked. On Al₂O₃ on cation-terminated In₀.₅Ga₀.₅As(001): The disorder of so small a cell leaves a built-in field of about 0.5 V/nm in the film, in HSE06, which shifts its levels with depth."}], "members": [{"member": "−1", "note": "It breaks As93–Ga102 and Ga102–H263. It forms As93–H263. In HSE06 and r²SCAN H263 ends on As93 alone, and not midway in a bond. In r²SCAN throughout the step a carrier stays in the stack's own bands, or on atoms further from the site, so the reacting atoms have another charge than the cell's, and the energies have no correction.", "r²SCAN": 1.29}, {"member": "no added charge", "note": "It breaks As93–Ga102 and Ga102–H263. It forms As93–H263. In HSE06 and r²SCAN H263 ends on As93 alone, and not midway in a bond.", "HSE06": 1.3, "HISS": 1.38, "r²SCAN": 1.29, "RPBE": 1.24}]}]}